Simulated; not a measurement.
{"formula": "CdGa4Sb4S", "space_group": "R3m", "property": "piezoelectric response", "method": {"name": "r²SCAN+rVV10, from the Berry phases and stresses of strained cells, the Born charges and the vibrations at Γ, at 0 K, with the response to a field in r²SCAN", "program": "dft", "known_error": "In our tests of r²SCAN on three crystals like wurtzite, d₃₃ was 2 to 20% from the measured one, and a soft crystal's coefficients, or those whose electrons' and atoms' parts largely cancel, can be much further off."}, "notes": ["The coefficients are the independent ones of one domain, in Voigt's notation, with x along a and y in the plane of a and b. e is for a held strain, and d for a free crystal.", "The values leave out spin–orbit coupling.", "The remaining notes are on the crystal's structure and ground state.", "The ground state's two gaps alone don't show whether spin–orbit coupling has inverted the bands.", "With spin–orbit coupling a gap in r²SCAN+rVV10 is usually too narrow, unless the bands are inverted, so it needn't be nearer the real one than the gap without."], "caution": "Some of these results are doubtful; see the notes after them.", "values": {"largest_longitudinal_e_C_per_m2": null, "largest_longitudinal_d_pC_per_N": null, "largest_shear_d_pC_per_N": null, "size_of_hydrostatic_d_pC_per_N": null, "largest_longitudinal_g_mV_m_per_N": null, "largest_thickness_coupling_k2_percent": null, "largest_shear_thickness_coupling_k2_percent": null, "largest_clamped_film_e31f_C_per_m2": null, "largest_harvesting_figure_GPa": null, "e_C_per_m2": null, "d_pC_per_N": null}, "structure": {"cell": {"a": 4.289, "c": 52.384}, "sites": [["Cd", "3a", 0, 0, 0], ["Ga", "3a", 0, 0, 0.1961], ["Ga", "3a", 0, 0, 0.3946], ["Ga", "3a", 0, 0, 0.5969], ["Ga", "3a", 0, 0, 0.7952], ["Sb", "3a", 0, 0, 0.1455], ["Sb", "3a", 0, 0, 0.5463], ["Sb", "3a", 0, 0, 0.7446], ["Sb", "3a", 0, 0, 0.9471], ["S", "3a", 0, 0, 0.3505]], "relaxed_in": "r²SCAN+rVV10", "starting_structure": "a calculated one, made by putting other elements into a structure from the Materials Project or the Crystallography Open Database and relaxing it with the learned potential PET-OMat"}, "ground_state": {"method": "r²SCAN+rVV10", "program": "dft", "energy_above_hull_meV_per_atom": 8, "magnetic_order": "none"}, "notes_on_the_results": {"notes": ["The numbers that follow are only as calculated, and are too unsure to count as results. The response to a field didn't converge with the k-points. The DFT code puts the error of ε∞ at 4.8.", "Piezoelectric stress coefficients, with x along a and y in the plane of a and b: e₁₅ = −0.06, e₂₂ = −0.11, e₃₁ = −0.12 and e₃₃ = 0.02 C/m². Strain coefficients, for a free crystal, as calculated but too unsure to count: d₁₅ = −1.4, d₂₂ = −1.4, d₃₁ = −1.0 and d₃₃ = 0.7 pC/N.", "Elastic constants, with the atoms free and no field: C₁₁ = 105, C₁₂ = 34.7, C₁₃ = 29.3, C₃₃ = 113, C₄₄ = 25.8 and C₁₄ = −8.8 GPa.", "The longitudinal e is largest in size along (x, y, z) = (0.00, 0.92, 0.38), at −0.17 C/m². Of that, −0.73 comes from the electrons with the atoms held, and +0.56 from the atoms' shifts, to which the vibration at 232 cm⁻¹ (62% Ga and 34% Sb, by kinetic energy) gives +0.33.", "A plate's most nearly longitudinal thickness vibration has a coupling k² of up to 0.2%, with the plate's normal along (x, y, z) = (0.00, 0.91, 0.42). Along it, the static permittivity with the cell held is 15.0, and the stiffness against stretching is 109 GPa. A shear thickness vibration's k² is up to 0.3%, with the normal along a.", "In a film that its substrate holds in the plane, the transverse coefficient e₃₁,f, which is the charge on its faces for a stretch in the plane, is up to 0.15 C/m² in size, with the film's normal along (x, y, z) = (0.00, −0.82, 0.57). The harvesting figure e₃₁,f²/ε is up to 0.2 GPa, with the normal along (x, y, z) = (0.00, −0.81, 0.59), where the film's relative permittivity is 14.8.", "In size, the largest longitudinal d is 1.9 pC/N, along (x, y, z) = (0.00, 0.94, 0.33). The largest voltage coefficient g of a plate with electrodes on its faces, which is d over the free crystal's permittivity, both along its normal, is 14.1 mV m/N, along (x, y, z) = (0.00, 0.94, 0.34). The largest shear coefficient of any cut is 3.2 pC/N in size, with the field along a, and the shear in a plane that contains the field. The hydrostatic coefficient, which is the polarisation that an equal pressure on all sides gives, is 1.2 pC/N in size. For a field along the polar axis, in whichever sense gives the larger result, the least of the three principal strain coefficients is −0.7 pC/N. That is no further from zero than its error of 0.8 pC/N, so its sign isn't settled.", "The electrons' and the atoms' parts largely cancel, so e and the figures that follow from it are rough.", "The remaining notes are on the crystal's structure and ground state.", "In r²SCAN+rVV10, a gap as narrow as this crystal's is often half the real one, or less."]}, "run_times": {"this_property": ["r²SCAN+rVV10 finite-difference Γ-point phonons with their ground state (10 atoms, 169 k-points): 6.0 min on 16 vCPUs (AMD EPYC).", "r²SCAN DFPT permittivity and Born charges with their ground state, 2 runs (10 atoms): 8.1 min (169 k-points, 1,176-point k-mesh for the field's response in a reduced basis) and 13 min (675 k-points, 1,280-point k-mesh for the field's response in a reduced basis) on 32 vCPUs.", "r²SCAN+rVV10 single point with Berry-phase polarisation, 5 runs (10 atoms, 11×11×11 k-mesh): 2.8 to 4.7 min each on 16 vCPUs, summing to 19 min.", "Together these used 18 vCPU-hours."]}}